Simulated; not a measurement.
{"formula": "Rb2LaCeO4", "space_group": "P2/m", "property": "relaxed structure and formation energy", "method": {"name": "r²SCAN+U (U = 1 eV on Ce)", "program": "dft", "known_error": "On oxides and halides of Ce and uranium in our tests, it missed measured formation enthalpies by 0.04 eV per atom on average."}, "notes": ["A learned potential took the relaxation's first steps, and DFT finished it. No distortion of lower symmetry was looked for, except any that an order of spins or orbitals brings, so the crystal may be unstable against one.", "The hull is built from a list of measured and predicted phases of these elements, in the same method. Most of those were relaxed by a learned potential and then loosely by DFT, which in a few left the potential's cell as it was.", "The energies of the metals with a U, and of O₂, F₂ and Cl₂, each have a shift that is fitted to measured formation enthalpies.", "A label such as Rb1 counts that element's sites, in the structure's order.", "The formation energy is relative to bcc Rb, double hcp La, Ce's fitted energy and O₂'s fitted energy.", "Our list of phases has no other structure of this formula, so none was compared.", "The electrons with a U may settle in several states, and this is the lowest that a search found in this cell. The moment on Ce is the spin alone, without the orbital moment, which opposes the spin and is usually larger.", "Its gap is called direct or indirect in the zone of the magnetic cell, which is twice as large as the crystal's primitive cell and folds its bands.", "In our tests on UO₂, CeO₂ and CeF₃, the gap in r²SCAN+U was about 1 to 3 eV too narrow (against the measured gaps in Chen and Kaltsoyannis, J. Phys. Chem. C 126, 11426, 2022; Lukens et al., Chemical Science, 2023; and Itoh et al., Journal of Luminescence, 2009).", "r²SCAN+U can choose the wrong magnetic order, or give one to a crystal that really has none."], "structure": {"cell": {"a": 6.426, "b": 3.711, "c": 6.875, "beta": 108.18}, "sites": [["Rb", "1a", 0, 0, 0], ["Rb", "1e", 0.5, 0.5, 0], ["La", "1f", 0, 0.5, 0.5], ["Ce", "1g", 0.5, 0, 0.5], ["O", "2m", 0.2305, 0, 0.6818], ["O", "2n", 0.2754, 0.5, 0.3181]], "relaxed_in": "r²SCAN+U (U = 1 eV on Ce)", "before_relaxation": {"source": "a calculated one from the Alexandria database", "space_group": "P2/m", "cell": {"a": 6.441, "b": 3.716, "c": 6.935, "beta": 108.12}, "sites": [["Rb", "1a", 0, 0, 0], ["Rb", "1e", 0.5, 0.5, 0], ["La", "1f", 0, 0.5, 0.5], ["Ce", "1g", 0.5, 0, 0.5], ["O", "2m", 0.2323, 0, 0.6784], ["O", "2n", 0.2791, 0.5, 0.3211]]}}, "values": {"formation_energy_eV_per_atom": -2.918, "energy_above_hull_meV_per_atom": 0, "band_gap_eV": 1.04, "gap_is_direct": false, "least_direct_gap_eV": 1.06, "density_g_per_cm3": 5.48, "volume_Å3_per_atom": 19.47, "magnetic_order": "antiferromagnetic", "kind_of_order_is_decided_in_this_method": true, "net_moment_μB_per_formula_unit": 0.0, "dimensions_of_bonding": 3, "is_polar": false, "nearest_neighbours_Å": {"Ce–O": 2.43, "La–O": 2.46, "Rb–O": 2.97}, "neighbours": {"Rb1": "6 O (4 at 2.99 and 2 at 3.00 Å) [RbO₆ octahedron, angles 77 to 103°]", "Rb2": "6 O (2 at 2.97 and 4 at 2.98 Å) [RbO₆ octahedron, angles 76 to 104°]", "La": "6 O (4 at 2.46 and 2 at 2.47 Å) [LaO₆ octahedron, angles 81 to 99°]", "Ce": "6 O (2 at 2.43 and 4 at 2.44 Å) [CeO₆ octahedron, angles 81 to 99°]", "O1": "1 Ce at 2.43 Å, 2 La at 2.46 Å and 3 Rb (2 at 2.98 and 1 at 3.00 Å)", "O2": "2 Ce at 2.44 Å, 1 La at 2.47 Å and 3 Rb (1 at 2.97 and 2 at 2.99 Å)"}, "shortest_distances_of_other_pairs_Å": {"Rb–Rb": 3.71, "La–Ce": 3.71, "La–La": 3.71, "Ce–Ce": 3.71, "Rb–La": 3.91, "Rb–Ce": 3.91}, "lowest_mixture_of_other_formulas": [{"formula": "RbCeO2", "space_group": "R-3m", "share_of_atoms": 0.5, "formation_energy_eV_per_atom": -2.936, "structure_is_by_analogy": true}, {"formula": "RbLaO2", "space_group": "R-3m", "share_of_atoms": 0.5, "formation_energy_eV_per_atom": -2.901, "structure_is_from": "the Materials Project"}], "energy_above_that_mixture_meV_per_atom": 0}, "notes_on_the_results": {"notes": ["The lowest orders that were compared lie within 1 meV per magnetic atom of each other, so in this method the crystal would order only below about 10 K, if at all, unless other pairs of spins couple more strongly.", "Through its 6 O, La shares edges with 2 La and 4 Ce. Through its 6 O, Ce shares edges with 4 La and 2 Ce. That count leaves out Rb.", "Occupations of the f shells' natural orbitals, out of 1 for each spin, with U = 1 eV on Ce: Ce, majority 0.98, 0.05, 0.03 × 2, 0.01 × 3 and minority 0.04, 0.02 × 2, 0.01 × 3, 0.00."]}, "run_times": {"relaxation_and_ground_state": ["The learned potential PET-MAD, first guess at the structure, which DFT may not use (8 atoms): 15 s on 4 vCPUs (AMD EPYC).", "r²SCAN+U single point, 10 runs: from 16 s (8 atoms, 120 k-points, light settings) to 52 s (8 atoms, 120 k-points, spin-polarised, light settings) on 4 vCPUs (Intel Xeon), summing to 6.0 min.", "r²SCAN+U single point, 11 runs (spin-polarised): from 11 s (16 atoms, 64 k-points, light settings) to 61 s (16 atoms, 128 k-points) on 16 vCPUs, summing to 4.8 min.", "r²SCAN+U search for the lowest filling of the orbitals, 2 runs (spin-polarised, light settings): 12 s (8 atoms, 16 k-points) and 32 s (16 atoms, 8 k-points) on 4 vCPUs (Intel Xeon).", "r²SCAN+U relaxation (8 atoms, 120 k-points, spin-polarised, 6 steps): 43 s on 16 vCPUs (AMD EPYC).", "r²SCAN+U single point with band energies, 2 runs (16 atoms, 128 k-points, spin-polarised): 70 s (bands at 22 k-points) and 72 s (bands at 98 k-points) on 16 vCPUs (Intel Xeon).", "Together these used 2.6 vCPU-hours."]}}